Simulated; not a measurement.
{"formula": "Y2ZrZn", "space_group": "P4/mmm", "property": "electric field gradients and quadrupole couplings", "method": {"name": "r²SCAN", "program": "dft", "known_error": "In our tests on 74 crystals, none a known magnet or with a U, 83 quadrupole couplings lay typically 10% from the measured ones, but small ones can be far off, and in four salts with nearly degenerate d orbitals Fe's Mössbauer splittings were mostly 1.6 to 3 times too large."}, "notes": ["The gradients are for atoms at rest. Vzz is the tensor's principal value of largest size. A coupling is the size of eQVzz/h, for the isotope's tabulated quadrupole moment Q (Stone, IAEA, INDC(NDS)-0833, 2021).", "The gradients are those of the magnetic state, whose order, uneven filling of the orbitals or slight distortion can give a site a gradient or an asymmetry that the structure's symmetry forbids. Where it makes a site's atoms differ, the largest is given. An NQR line leaves out the hyperfine field of that order, which would split it.", "The remaining notes are on the crystal's structure and ground state.", "r²SCAN can give a metal moments that are too large, or that the real one lacks, and can choose the wrong order."], "caution": "Some of these results are doubtful; see the notes after them.", "values": {"sites": {"Y": {"Vzz_1e21_V_per_m2": -2.71, "asymmetry": 0.0}, "Zr": {"Vzz_1e21_V_per_m2": 1.58, "asymmetry": 0.0, "isotope": "91Zr", "quadrupole_coupling_size_MHz": 6.72, "highest_NQR_line_MHz": 2.02}, "Zn": {"Vzz_1e21_V_per_m2": -1.95, "asymmetry": 0.0, "Vzz_axis": "along c", "isotope": "67Zn", "quadrupole_coupling_size_MHz": 5.77, "highest_NQR_line_MHz": 1.73}}}, "structure": {"cell": {"a": 3.463, "c": 8.43}, "sites": [["Y", "2g", 0, 0, 0.2765], ["Zr", "1c", 0.5, 0.5, 0], ["Zn", "1d", 0.5, 0.5, 0.5]], "relaxed_in": "r²SCAN", "starting_structure": "a calculated one from the Alexandria database"}, "ground_state": {"method": "r²SCAN", "program": "dft", "energy_above_hull_meV_per_atom": 88, "magnetic_order": "antiferromagnetic"}, "notes_on_the_results": {"notes": ["At Y and Zr, a coarser mesh of k-points may change the gradient by up to a quarter, or by 0.04 × 10²¹ V/m² where it is small."]}, "run_times": {"this_property": ["r²SCAN single point with electric field gradients, 2 runs (8 atoms, spin-polarised): 15 s (968 k-points) and 37 s (1,960 k-points) on 16 vCPUs (AMD EPYC)."]}}